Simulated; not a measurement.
{"formula": "CoNiCuAl", "space_group": "F-43m", "property": "optical response and colour of a metal", "method": {"name": "r²SCAN", "program": "dft", "known_error": "In our tests on 21 metals, its reflectance near 633 nm missed the measured one by 4 percentage points in the median, but by 19 to 28 in copper, TiN and AuAl₂, and in an earlier test by 38 in VN."}, "notes": ["The spectrum is that of independent particles, without local fields or spin–orbit coupling. The free electrons' damping isn't calculated, but taken as 0.1 eV. The transitions between bands are smeared by 0.1 eV, and their lifetimes, which would smooth peaks and dips, are left out.", "A reflectance is a flat surface's at normal incidence, and the colour is that of its mirror reflection in daylight. They and ε are means over polarisations. The film is free-standing and has that mean ε, and the sunlight is AM1.5G. The sphere is far smaller than the wavelength, and a value for a range is a mean over photon energy.", "The lowest plasmon is taken as the first energy at which ε₁ rises through zero with an ε₂ under 2, or under 5 if that zero is sharp. The strongest peak of energy loss can lie far higher. Over 8 eV ε₁ often grazes zero, so the plasmon can be many eV wide, and another zero could have counted. Its energy hasn't been tested against measurement.", "The remaining notes are on the crystal's structure and ground state.", "r²SCAN puts the magnetic metals Cr, Fe and Co too low in energy beside many of their compounds, so one that has been made can seem unstable, most of all where that element is among its competing phases.", "r²SCAN can give a metal moments that are too large, or that the real one lacks, and can choose the wrong order."], "caution": "Some of these results are doubtful; see the notes after them.", "values": {"unscreened_plasma_energy_of_free_electrons_eV": 4.87, "polarisation_of_plasmon_and_onset": "in the direction in which the crystal conducts best", "lowest_plasmon_eV": 16.34, "interband_onset_eV": null, "reflectance_percent": {"450 nm": 52, "550 nm": 62, "633 nm": 66, "650 nm": 67}, "permittivity_at_633_nm": {"ε1": -11, "ε2": 16}, "interband_ε2": {"0.5 eV": 61, "0.75 eV": 47, "1 eV": 45, "1.25 eV": 37, "1.5 eV": 25, "2 eV": 15, "3 eV": 7.4, "5 eV": 7.9}, "plasmonic_quality_−ε1/ε2_at_633_nm": 0.67, "colour_CIELAB": {"L*": 83, "a*": 0, "b*": 9, "C*": 9}, "sunlight_absorbed_by_an_opaque_piece_percent": 35, "daylight_through_a_10_nm_film_percent": 31, "width_of_hyperbolic_range_eV": null, "absorption_of_a_small_sphere_in_water_um2_per_um3": {"400 to 700 nm": 24, "700 to 1350 nm": 4.4}, "mean_interband_ε2_from_800_to_2500_nm": 43}, "structure": {"cell": {"a": 5.683}, "sites": [["Co", "4a", 0, 0, 0], ["Ni", "4b", 0.5, 0.5, 0.5], ["Cu", "4c", 0.25, 0.25, 0.25], ["Al", "4d", 0.75, 0.75, 0.75]], "relaxed_in": "r²SCAN", "starting_structure": "a calculated one from the Alexandria database"}, "ground_state": {"method": "r²SCAN", "program": "dft", "energy_above_hull_meV_per_atom": 108, "magnetic_order": "antiferromagnetic"}, "notes_on_the_results": {"notes": ["The free electrons' plasma energy is 4.87 eV (5.3 at 41° from b, 5.3 at 36° from c and 4.0 at 55° from c). The plasmon is given for light polarised in the direction in which the crystal conducts best. That polarisation's ε₁ first rises through zero at 3.67 eV, but with an ε₂ of 5.8 that is too damped to count as a plasmon. The lowest zero that is sharp, or has little loss, is the plasmon at 16.34 eV.", "Up to 8 eV, the mean ε₂ of the transitions between bands has a local peak of 8.7 at 4.8 eV. For light polarised in the direction in which the crystal conducts best, the ε₂ of the transitions between bands is already over 1 at 0.3 eV, the lowest energy that is looked at, so no onset is given. A clear window, in which it stays under 1 just above the plasmon, is looked for only where the plasmon lies under 5 eV.", "At 633 nm, depending on the polarisation, the reflectance runs from 63 to 72%, a contrast of 9 points.", "Between 0.5 and 5 eV, a small sphere of it in water absorbs with its most prominent peak at 3.24 eV, where its cross-section for each volume is 49 μm² per μm³ and ε is −1.9 + 6.5i for the polarisation that absorbs most. The sphere's plasmon needs ε₁ near −3.5 and a small ε₂.", "From 3.32 eV to 3.49 eV, ε₁ is negative for one polarisation and positive for another, and that is the widest of several such stretches. But to count as hyperbolic it has to be larger in size than ε₂ in both, and no such range is 0.05 eV wide. Within that stretch it comes nearest at 3.40 eV, where ε is −0.59 + 6.3i at 39° from b and 0.66 + 7.0i at 55° from c.", "r²SCAN puts the filled d bands of Cu too high, so any transitions from them begin too low, in a true metal by some tenths of an eV. These are the figures of the magnetic order that is given, and can change much with that order. The plasma energy and colour can be far off if the moments are false. Its magnetic order, with its orbitals, has less symmetry than the structure, and so adds to any difference between polarisations. Domains, or warmth, would average that part out.", "The order of its spins splits polarisations that the structure makes alike, so its contrast between polarisations and any hyperbolic range may owe something to that order, and aren't given as values."]}, "run_times": {"this_property": ["r²SCAN single point with independent-particle optics (8 atoms, 864 k-points, 110 bands, k·p interpolation between the k-points, spin-polarised): 5.3 min on 4 vCPUs (Intel Xeon)."]}}